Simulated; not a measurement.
{"formula": "LaCo2Ni", "space_group": "R3m", "property": "magnetic ground state among collinear orders", "method": {"name": "r²SCAN", "program": "dft", "known_error": "On metals of V to Ni other than oxides and halides in our tests, it told rightly whether a magnet has a net moment or is an antiferromagnet in 82 of 96, made strong magnets' net moments 14% too large on average, and gave moments to 13 of 22 that have no magnetic order. Its competing phases and elements may have used any of our builds. Put on one zero, their energies agreed within 0.13 meV per atom in nine of ten, but about one magnetic run in fifty ended in another state."}, "notes": ["The moments are spins alone, and a site's is that within a sphere whose radius is about 0.4 of its atom's shortest bond.", "A label such as Co1 counts that element's sites, in the structure's order.", "r²SCAN puts the magnetic metals Cr, Fe and Co too low in energy beside many of their compounds, so one that has been made can seem unstable, most of all where that element is among its competing phases.", "Plain r²SCAN's moments in the antiferromagnetic metals that we tested were about right where the measured ones are large, but 1 to 2 μB too high where those are about 2 μB or less. Plain r²SCAN also gives moments, small or large, to many metals that have no magnetic order."], "caution": "Some of these results are doubtful; see the notes after them.", "values": {"magnetic_order": "antiferromagnetic", "kind_of_order_is_decided_in_this_method": true, "net_moment_μB_per_formula_unit": 0.0, "site_moments_μB": {"Co1": [1.59, -1.59], "Co2": [1.86, -1.86], "Ni": [0.46, -0.46]}, "list_of_orders": [{"order": "the ground state's order (spins opposed in none of the Co1–Co2 pairs at 2.36 Å, all at 4.68 Å and none at 4.70 Å)", "energy_meV_per_magnetic_atom": -19.1}, {"order": "parallel spins", "energy_meV_per_magnetic_atom": 0}, {"order": "spins opposed in 1/3 of the Co1–Co2 pairs at 2.36 Å, none at 4.68 Å and all at 4.70 Å", "energy_meV_per_magnetic_atom": 134}, {"order": "spins opposed in 1/3 of the Co1–Co2 pairs at 2.36 Å, all at 4.68 Å and all at 4.70 Å", "energy_meV_per_magnetic_atom": 139}]}, "structure": {"cell": {"a": 4.066, "c": 14.774}, "sites": [["La", "3a", 0, 0, 0], ["Co", "3a", 0, 0, 0.1877], ["Co", "3a", 0, 0, 0.502], ["Ni", "3a", 0, 0, 0.8079]], "relaxed_in": "r²SCAN", "starting_structure": "a calculated one from the Alexandria database"}, "ground_state": {"method": "r²SCAN", "program": "dft", "energy_above_hull_meV_per_atom": 62}, "notes_on_the_results": {"notes": ["By their coarse meshes of k-points, the list's energies can be several meV off.", "Spins are parallel out to 4.07 Å, and opposed in all of the Co1–Co2 pairs at 4.64 Å and in none at 4.70 Å. The spins form alternating (001) layers, 4.9 Å apart.", "This is the lowest state found from 11 collinear starts. The list's distances and energies, per Co, are from rougher runs with fewer k-points, on the structure relaxed from parallel spins. With the two compared states relaxed and with the full k-points, this state lies 21 meV per Co below parallel spins. The list leaves out the state without moments, which lies at +385."]}}